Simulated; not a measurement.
{"material": "amorphous P₂Ti₂O₉ on GaN", "family": "amorphous insulators on GaN and silicon carbide", "design": {"channel": "GaN", "host": "Ti", "guest": "P", "share": 0.5, "nitrogen": 0}, "what": "band alignment of amorphous P₂Ti₂O₉ on GaN(0001)", "method": "The line-up is the mean of 10 stacks in r²SCAN, and the insulator's edges are the median of 6 vibrating cells in dielectric-dependent PBE0. All were quenched with the learned potential PET-MAD. The channel's edges are HSE06's, with spin–orbit coupling. The code is our DFT code, but for the channel's lattice and spin–orbit shift and the permittivity, which are VASP's. The interfaces are abrupt, with no interlayer. A stack has a gap if r²SCAN gives it over 0.3 eV at its one k-point. The others are averaged in, and the barriers are unsound if they are the majority. The optical permittivity is from r²SCAN in VASP.", "check_against_measurements": {"summary": "Barriers for holes were compared with 18 photoemission values from three groups, mostly of simple oxides on GaN. A change of insulator within one group's values was 0.63 eV off, against 1.03 eV for predicting no change, but among the metal oxides alone it was hardly better than predicting no change. Barriers for electrons failed the same check (1.6 eV off, no better than no change), and oxynitrides, the interface's own dipole and the other properties are unchecked.", "properties": {"barrier for holes": {"bar": "missed, with an error in a change of 0.63 eV, where 0.5 was allowed and predicting no change gives 1.03", "least_change_taken_as_resolved": "0.65 eV"}}, "failed": {"barrier for electrons": "an error in a change of 1.63 eV, against a bar of 0.50 and 1.60 for predicting no change"}}, "known_limit": "Against 12 measured cases on GaN and SiC, ten of this method's conduction edges were within about 0.8 eV, as often high as low. MgO's was about 3 eV too low, and that of an oxide of Al and Ti 1.5 eV too high. So a change in the barrier for electrons between insulators was no better than predicting none.", "caveats": ["By our own rule, a cell is partly crystallised if its cations' strongest Bragg peak is over half a perfect crystal's. Glassy ones have 0.15 to 0.4 of it, and some lie between.", "The hybrid's gaps of these glasses can miss those of real films by about 2 eV either way. Silica's is 9.9 eV against a measured 8.9 (Afanas'ev and Stesmans, 2000), and MgO's barriers on GaN are 2.3 eV for holes and 0.1 for electrons, against a measured 1.2 and 2.8 (Supardan and colleagues, 2019)."], "against_photoemission": "This very pair wasn't compared. In the check's TiO₂ on GaN, the insulator's conduction edge over the channel's valence edge is 0.53 eV above one group's measured value, and the barrier for holes is 0.34 eV above one group's measured value. This design may miss by another amount.", "percent_of_stacks_with_a_gap": 100.0, "channel_gap_ev": 3.154, "values": {"electron_barrier_ev": 1.447, "hole_barrier_ev": 1.434, "insulator_gap_ev": 6.036, "density_g_cm3": 2.395, "optical_permittivity": 2.938}, "standard_errors_of_sampling": {"electron_barrier_ev": 0.176, "hole_barrier_ev": 0.15, "insulator_gap_ev": 0.222, "density_g_cm3": 0.058, "optical_permittivity": 0.079}, "partly_crystallised_but_counted_with_the_rest": {"stacks": "0 of 10", "cells_of_the_glass": "0 of 6"}, "definitions": "The barrier for holes is the channel's valence edge less the insulator's, and that for electrons is the insulator's conduction edge less the channel's. By our own rule, the glass's valence edge passes over one filled level for every 20 anions, which in oxides usually puts it 0.2 to 0.7 eV under the highest, and with nitrogen can put it further. Its conduction edge passes over up to as many empty levels that are spread over fewer than ten atoms.", "run_times": ["r²SCAN and HSE06 on the channel's crystal in our DFT code (4 atoms): 11 s on 16 vCPUs (Intel Xeon).", "melt, quench and vibrations of the glass with PET-MAD, 6 runs (104 atoms): 1,196 to 1,385 s each on 4 vCPUs (Intel Xeon).", "r²SCAN relaxation of the glass in our DFT code, 6 runs (104 atoms): 151 to 1,055 s each on 16 vCPUs (AMD EPYC, Intel Xeon).", "levels of the glass in our DFT code, once with HSE06 and twice with dielectric-dependent PBE0, 6 runs (104 atoms): 420 to 605 s each on 16 vCPUs (AMD EPYC, Intel Xeon).", "melt and quench of the insulator on the channel with PET-MAD, 10 runs (294 atoms): 1,261 to 2,112 s each on 16 vCPUs (AMD EPYC).", "r²SCAN relaxation of the stack in our DFT code, 10 runs (384 atoms): 366 to 934 s each on 16 vCPUs (AMD EPYC, Intel Xeon)."]}